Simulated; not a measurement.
{"formula": "Nb2Pt9Al", "space_group": "P4/mmm", "property": "orbital make-up of the electronic states", "method": {"name": "r²SCAN, with Löwdin's projections of the states", "program": "our DFT code", "known_error": "In our tests on 61 crystals, our DFT code and VASP agreed within 0.05 eV on a centre and 1 point on a share nine times in ten, but another choice of orbitals often changes a share by 10 to 60% of itself, and typically moves a centre by 0.1 eV, or by 0.3 for an early metal's d and 0.7 for a metal's p."}, "notes": ["Our DFT code projects the states on free atoms' orbitals, made orthogonal by Löwdin's method, and our own script averages over energy, so counts and shares are approximate.", "A shell's centre is the mean energy of the middle 80% of its filled states, over all its element's atoms, and its marks are the means around their 10% and 90% points. Its count includes its share of the bonds, so a formally empty shell has one too.", "Energies are from the Fermi level, and states are counted down to −12 eV, or −17 for Nb 4d and Al 3p. A shell may have gaps between its marks, so its centre is a mean and needn't be a level. Weight in a distant band can pull a mark far out, and the centre too.", "Densities of states are of both spins, and are converged to about 5%, except beside narrow peaks and in dips. Those at the Fermi level are averaged over about 0.1 eV, so beside a steep edge they take in its tail.", "The rest of the states lies in shells that aren't named, such as most elements' outer s, or in no orbital, as between the atoms. Most metals' empty p shells aren't projected on, so their neighbours' counts and shares take in part of that weight.", "These states are calculated without spin–orbit coupling, which would split Pt 5d."], "structure": {"cell": {"a": 3.945, "c": 11.87}, "sites": [["Nb", "2g", 0, 0, 0.3277], ["Pt", "1c", 0.5, 0.5, 0], ["Pt", "2e", 0, 0.5, 0.5], ["Pt", "2h", 0.5, 0.5, 0.3332], ["Pt", "4i", 0, 0.5, 0.1665], ["Al", "1a", 0, 0, 0]], "relaxed_in": "r²SCAN", "starting_structure": "a calculated one from the Alexandria database"}, "values": {"filled_shells": {"Nb 4d": {"electrons_per_atom": 4.0, "centre_eV": -4.34, "lower_mark_eV": -7.2, "upper_mark_eV": -1.2}, "Pt 5d": {"electrons_per_atom": 8.9, "centre_eV": -4.31, "lower_mark_eV": -6.8, "upper_mark_eV": -1.7}, "Al 3p": {"electrons_per_atom": 2.2, "centre_eV": -5.32, "lower_mark_eV": -8.4, "upper_mark_eV": -1.6}}, "states_at_the_fermi_level_per_eV_per_atom": 0.63, "mean_states_per_eV_per_atom_in_ranges_from_the_fermi_level": {"−1.5 to 0 eV": 0.42, "−0.3 to 0 eV": 0.31, "0 to 0.3 eV": 1.09, "0 to 1.5 eV": 0.96}, "shares_at_the_fermi_level_percent": {"Nb 4d": 51, "Pt 5d": 38, "Al 3p": 5, "the rest": 7}, "states_at_the_fermi_level_per_eV_per_atom_of_its_element": {"Nb 4d": 1.91, "Pt 5d": 0.31, "Al 3p": 0.39}}, "ground_state": {"method": "r²SCAN", "program": "our DFT code", "energy_above_hull_meV_per_atom": 56, "magnetic_order": "none"}, "notes_on_the_results": {"notes": ["Within 1.5 eV of the Fermi level the density of states, per eV and atom and averaged over about 0.1 eV, is highest (1.21) at +0.25 eV. It stays above half of that from −0.03 to +1.28 eV. Within 1.5 eV of the Fermi level it is lowest (0.21) at −0.35 eV."]}, "run_times": {"this_property": ["Our DFT code, r²SCAN single point with density of states (12 atoms, 243 k-points, 1,734-point k-mesh for the density of states): 19 s on 16 vCPUs (AMD EPYC)."]}}